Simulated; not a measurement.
{"formula": "LaAgF4", "space_group": "P4/mmm", "property": "Seebeck coefficient against doping and temperature", "of": {"carriers": "electrons"}, "method": {"name": "Boltzmann equation at a constant relaxation time, on HSE06's bands with spin–orbit coupling, as our own script fitted them to its levels and r²SCAN's", "program": "The DFT code and BoltzTraP2 26.3.1", "known_error": "In our only tests with gaps over 1 eV in r²SCAN, on three oxides and TiCoSb, whose gaps reach 2.2 eV, it fell short of all 14 measured coefficients, typically by a third."}, "notes": ["BoltzTraP2 interpolated the bands from 82 k-points that symmetry leaves distinct, and misses further points near the edges by about 1 meV.", "Each mass is that of one parabolic band with as many electrons and the same conductivity or Seebeck coefficient.", "The values without an axis are for grains of all orientations side by side.", "While one sign of carrier conducts, the coefficient depends on how the relaxation time changes with energy, and not on its length. The second set of values has scattering in proportion to the density of states, which in doped crystals missed measurements by more, nearly always falling short, and sometimes had the wrong sign.", "The highest power factor is sought among the dopings of 10¹⁷ to 10²¹ per cm³ that give the coefficient the carriers' own sign, and leave the Fermi level within 0.5 eV of the gap.", "Doping only moves the Fermi level in the static crystal's bands, which is crude at 10²¹ per cm³. Phonon drag and polarons are left out, and whether the crystal can be so doped or so heated isn't calculated.", "The remaining notes are on the crystal's structure and ground state.", "r²SCAN puts Cu's and Ag's filled d levels too high, so such a compound's gap is typically 1 to 2 eV too narrow, and can close."], "caution": "Some of these results are doubtful; see the notes after them.", "structure": {"cell": {"a": 4.069, "c": 5.776}, "sites": [["Ag", "1a", 0, 0, 0], ["La", "1d", 0.5, 0.5, 0.5], ["F", "4i", 0, 0.5, 0.2694]], "relaxed_in": "r²SCAN", "starting_structure": "a calculated one, made by putting other elements into a structure from the Materials Project or the Crystallography Open Database and relaxing it with the learned potential PET-OMat"}, "values": {"net_doping_per_cm3": [1e+18, 1e+19, 1e+20, 1e+21], "seebeck_coefficient_microvolt_per_K": {"300 K": [-420, -228, -77, null], "600 K": [-510, -314, -136, null], "900 K": [-563, -366, -180, null]}, "seebeck_coefficient_with_scattering_by_density_of_states_microvolt_per_K": {"300 K": [-371, -184, -52, null], "600 K": [-462, -268, -100, null], "900 K": [-515, -318, -137, null]}, "seebeck_coefficient_by_axis_microvolt_per_K": {"a": {"300 K": [-420, -228, -77, null], "600 K": [-511, -315, -137, null], "900 K": [-564, -367, -180, null]}, "c": {"300 K": [-420, -228, -76, null], "600 K": [-509, -313, -135, null], "900 K": [-562, -365, -178, null]}}, "conductivity_over_relaxation_time_1e18_per_ohm_m_s": {"300 K": [0.049, 0.49, 4.8, null], "600 K": [0.048, 0.48, 4.7, null], "900 K": [0.047, 0.47, 4.6, null]}, "conductivity_over_relaxation_time_by_axis_1e18_per_ohm_m_s": {"a": {"300 K": [0.049, 0.49, 4.8, null], "600 K": [0.048, 0.48, 4.8, null], "900 K": [0.048, 0.48, 4.7, null]}, "c": {"300 K": [0.049, 0.49, 4.7, null], "600 K": [0.048, 0.48, 4.7, null], "900 K": [0.047, 0.46, 4.6, null]}}, "fermi_level_above_the_conduction_band_bottom_eV": {"300 K": [-0.06, 0.01, 0.13, null], "600 K": [-0.18, -0.05, 0.12, null], "900 K": [-0.31, -0.13, 0.09, null]}, "conductivity_mass_in_electron_masses": {"300 K": [0.57, 0.57, 0.59, null], "600 K": [0.58, 0.59, 0.6, null], "900 K": [0.6, 0.6, 0.61, null]}, "seebeck_mass_in_electron_masses": {"300 K": [0.56, 0.57, 0.57, null], "600 K": [0.57, 0.57, 0.57, null], "900 K": [0.57, 0.57, 0.58, null]}, "highest_power_factor_over_relaxation_time_1e10_W_per_m_K2_s": {"300 K": 3.2, "600 K": 8.7, "900 K": 16}, "doping_at_that_power_factor_per_cm3": {"300 K": 4e+19, "600 K": 1e+20, "900 K": 2e+20}, "seebeck_coefficient_at_that_power_factor_microvolt_per_K": {"300 K": -128, "600 K": -136, "900 K": -134}, "gap_of_these_bands_eV": 4.68}, "ground_state": {"method": "r²SCAN", "program": "dft", "energy_above_hull_meV_per_atom": 58, "magnetic_order": "none"}, "notes_on_the_results": {"notes": ["The bands are r²SCAN's, corrected by a fit to HSE06's own levels at 63 k-points. Near the edges the fit misses a point that is left out of it by about 4 meV, on average.", "The bands have a gap of 4.68 eV, against a gap of 3.12 eV in r²SCAN with spin–orbit coupling. HSE06 places f bands only roughly, so these results would be unreliable if the narrow f bands of La lay near a band edge, which this calculation doesn't tell.", "Within 0.3 eV of their bottom, the conduction bands have minima at Γ (one valley).", "A null Seebeck coefficient at one doping is where the Fermi level would lie over 0.5 eV beyond the gap, which wasn't calculated."]}, "run_times": {"this_property": ["r²SCAN+SOC single point with band energies, 4 runs (6 atoms, 96 k-points): from 6 s (bands at 15 k-points) to 10 s (bands at 16 k-points) on 4 vCPUs (AMD EPYC), summing to 35 s.", "Gaussian-process model of a hybrid's correction to the bands, 3 runs: 1 to 2 s each on 4 vCPUs (Intel Xeon), summing to 4 s.", "HSE06+SOC single point with band energies, 2 runs (6 atoms, 64 k-points, light settings): 39 s (bands at 28 k-points) and 66 s (bands at 20 k-points) on 16 vCPUs.", "BoltzTraP2, band interpolation and Boltzmann transport (6 atoms, 6 bands, 82 irreducible k-points): 5 s on 4 vCPUs (Intel Xeon).", "BoltzTraP2, band interpolation and search for valleys (6 atoms, 6 bands, 82 irreducible k-points): 2 s on 4 vCPUs (Intel Xeon).", "Together these used 31 vCPU-minutes."]}}